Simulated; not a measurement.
{"formula": "RbNiInBr6", "space_group": "P312", "property": "band gap", "method": {"name": "HSE06, without phonons or spin–orbit coupling", "program": "dft", "known_error": "In our tests on 44 magnetic insulators of 3d metals, HSE06 missed the measured gap, mostly an edge of absorption, by 0.7 eV on average, and was usually too wide."}, "notes": ["The least direct gap is taken within one spin.", "HSE06's band edges were sought on its k-mesh, at points where the ground state's bands lie at or near their edges, and where its own levels pointed to a narrower gap. So a place that symmetry doesn't fix is usually taken from those bands, and is only rough.", "Excitations within a partly filled d shell can absorb light far below this gap.", "HSE06 with spin–orbit coupling isn't set up here for magnets.", "Spin–orbit coupling, which is left out, may change this gap.", "Coordinates of k are in the reciprocal axes of the conventional cell.", "The remaining notes are on the crystal's structure and ground state.", "r²SCAN+U+rVV10 can choose the wrong magnetic order, or give one to a crystal that really has none."], "caution": "The crystal's structure or ground state is in some doubt; see the notes after the results.", "structure": {"cell": {"a": 6.743, "c": 7.622}, "sites": [["Rb", "1a", 0, 0, 0], ["Ni", "1d", "1/3", "2/3", 0.5], ["In", "1f", "2/3", "1/3", 0.5], ["Br", "6l", 0.0132, 0.3707, 0.697]], "relaxed_in": "r²SCAN+U+rVV10 (U = 2.4 eV on Ni)", "starting_structure": "a calculated one from the Alexandria database"}, "values": {"band_gap_eV": 3.82, "gap_type": "between opposite spins", "valence_top_at": "near k = (0, 0, 0.27)", "conduction_bottom_at": "near k = (0.67, −0.33, 0.25)", "least_direct_gap_eV": 3.88, "least_direct_gap_at": "Γ", "band_gap_with_spin_orbit_eV": null, "sizes_of_the_largest_moments_within_atomic_spheres_μB": {"Ni": 1.66}}, "ground_state": {"method": "r²SCAN+U+rVV10", "program": "dft", "energy_above_hull_meV_per_atom": 39, "band_gap_eV": 2.89, "magnetic_order": "ferromagnetic", "kind_of_order_is_decided_in_this_method": false}, "notes_on_the_results": {"notes": ["The valence top is in the majority spin, and the conduction bottom in the other.", "The remaining notes are on the crystal's structure and ground state.", "The magnetic order is undecided, since the lowest states are too close to rank with confidence."]}, "run_times": {"this_property": ["HSE06 single point with band energies (9 atoms, 3×3×3 k-mesh, bands at 7 k-points, spin-polarised): 47 s on 16 vCPUs (Intel Xeon)."]}}